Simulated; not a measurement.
{"formula": "BaCaZn4", "space_group": "Immm", "property": "orbital make-up of the electronic states", "method": {"name": "r²SCAN, with Löwdin's projections of the states", "program": "our DFT code", "known_error": "In our tests on 61 crystals, our DFT code and VASP agreed within 0.05 eV on a centre and 1 point on a share nine times in ten, but another choice of orbitals often changes a share by 10 to 60% of itself, and typically moves a centre by 0.1 eV, or by 0.3 for an early metal's d and 0.7 for a metal's p."}, "notes": ["Our DFT code projects the states on free atoms' orbitals, made orthogonal by Löwdin's method, and our own script averages over energy, so counts and shares are approximate.", "A shell's centre is the mean energy of the middle 80% of its filled states, over all its element's atoms, and its marks are the means around their 10% and 90% points. Its count includes its share of the bonds, so a formally empty shell has one too.", "In our tests against measurement (in arXiv:1505.05245 and arXiv:2007.11150), r²SCAN put the d states of Zn and Cd 1.6 to 3.2 eV too high.", "Energies are from the Fermi level, and states are counted down to −17 eV. A shell may have gaps between its marks, so its centre is a mean and needn't be a level. Weight in a distant band can pull a mark far out, and the centre too.", "Densities of states are of both spins, and are converged to about 5%, except beside narrow peaks and in dips. Those at the Fermi level are averaged over about 0.1 eV, so beside a steep edge they take in its tail.", "The empty d shells of Ba and Ca are projected on for the shares, and not for the counts.", "The d shells of Ba and Ca are wide enough to take in part of the neighbours' states, so their weight at the Fermi level can be too high.", "These states are calculated without spin–orbit coupling, which would split Ba 5p."], "caution": "Some of these results are doubtful; see the notes after them.", "values": {"filled_shells": {"Ba 5p": {"electrons_per_atom": 6.0, "centre_eV": -13.76, "lower_mark_eV": -13.9, "upper_mark_eV": -13.6}, "Zn 3d": {"electrons_per_atom": 10.0, "centre_eV": -7.38, "lower_mark_eV": -7.7, "upper_mark_eV": -7.0}}, "states_at_the_fermi_level_per_eV_per_atom": 0.62, "mean_states_per_eV_per_atom_in_ranges_from_the_fermi_level": {"−1.5 to 0 eV": 0.48, "−0.3 to 0 eV": 0.65, "0 to 0.3 eV": 0.65, "0 to 1.5 eV": 0.67}, "shares_at_the_fermi_level_percent": {"Ba 5d": 30, "Ca 3d": 18, "Zn 3d": 1, "the rest": 52}, "states_at_the_fermi_level_per_eV_per_atom_of_its_element": {"Ba 5d": 1.12, "Ca 3d": 0.66, "Zn 3d": 0.006}}, "structure": {"cell": {"a": 4.449, "b": 7.814, "c": 8.602}, "sites": [["Ba", "2a", 0, 0, 0], ["Ca", "2c", 0.5, 0.5, 0], ["Zn", "8l", 0, 0.3346, 0.238]], "relaxed_in": "r²SCAN", "starting_structure": "a calculated one from the Alexandria database"}, "ground_state": {"method": "r²SCAN", "program": "our DFT code", "energy_above_hull_meV_per_atom": 52, "magnetic_order": "none"}, "notes_on_the_results": {"notes": ["Within 1.5 eV of the Fermi level the density of states, per eV and atom and averaged over about 0.1 eV, is highest (0.90) at +1.10 eV. Within 1.5 eV of the Fermi level it is lowest (0.28) at −1.40 eV.", "The rest of the states lies in shells that aren't named, such as most elements' outer s, or in no orbital, as between the atoms. At the Fermi level it is so large that the named shells are a poor description. Most metals' empty p shells aren't projected on, so their neighbours' counts and shares take in part of that weight."]}, "run_times": {"this_property": ["Our DFT code, r²SCAN single point with density of states, 2 runs (6 atoms, 9×9×9 k-mesh, 17×17×17 k-mesh for the density of states): 28 to 32 s each on 16 vCPUs (AMD EPYC).", "Of these, the runs added for the analysis of the shells (methods run: r²SCAN) used 8.5 vCPU-minutes.", "Of these, the runs added for the analysis of the Fermi level (methods run: r²SCAN) used 7.5 vCPU-minutes.", "A calculation may also rest on runs that weren't added for it."]}}